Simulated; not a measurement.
{"formula": "C5H9NO2", "space_group": "P2_12_12_1", "property": "band gap", "method": {"name": "HSE06, without phonons or spin–orbit coupling, but for the values that name the coupling", "program": "dft", "known_error": "In our tests on crystals of molecules or rare-gas atoms, HSE06's gap was 2 to 4.6 eV narrower than our G₀W₀'s and 3.8 narrower than one measured band gap, though 0.3 above one edge of absorption."}, "notes": ["HSE06's band edges were sought on its k-mesh, at points where the ground state's bands lie at or near their edges, and where its own levels pointed to a narrower gap. So a place that symmetry doesn't fix is usually taken from those bands, and is only rough.", "Coordinates of k are in the reciprocal axes of the conventional cell."], "caution": "The crystal's structure or ground state is in some doubt; see the notes after the results.", "structure": {"cell": {"a": 5.149, "b": 8.139, "c": 13.188}, "sites": [["C", "4a", 0.1031, 0.1103, 0.3896], ["C", "4a", 0.0953, 0.788, 0.7684], ["C", "4a", 0.1216, 0.6651, 0.8544], ["C", "4a", 0.1474, 0.1194, 0.2751], ["C", "4a", 0.2143, 0.9523, 0.4336], ["H", "4a", -0.0038, 0.1384, 0.0233], ["H", "4a", -0.0052, 0.1907, 0.2383], ["H", "4a", 0.0677, 0.3708, 0.717], ["H", "4a", 0.0629, 0.1295, 0.6112], ["H", "4a", 0.0036, 0.9223, 0.0096], ["H", "4a", 0.1029, 0.6125, 0.0902], ["H", "4a", 0.0658, 0.73, 0.6948], ["H", "4a", 0.1525, -0.0025, 0.2408], ["H", "4a", 0.225, 0.5539, 0.8306], ["O", "4a", 0.1079, 0.8212, 0.4104], ["O", "4a", 0.2251, 0.2533, 0.4314], ["N", "4a", 0.0775, 0.0348, 0.9928]], "relaxed_in": "r²SCAN+rVV10", "starting_structure": "a measured one from the Crystallography Open Database"}, "values": {"band_gap_eV": 6.37, "gap_type": "indirect", "valence_top_at": "Γ", "conduction_bottom_at": "zone-boundary point k = (0.5, 0, 0.5)", "least_direct_gap_eV": 6.52, "least_direct_gap_at": "near k = (0.33, 0, 0)", "band_gap_with_spin_orbit_eV": 6.37}, "ground_state": {"method": "r²SCAN+rVV10", "program": "dft", "energy_above_hull_meV_per_atom": 142, "band_gap_eV": 5.08, "magnetic_order": "none"}, "notes_on_the_results": {"notes": ["Spin–orbit coupling doesn't change the gap in r²SCAN on this structure, and so is taken not to change HSE06's.", "The remaining notes are on the crystal's structure and ground state.", "Its volume ends 8% smaller and its cell's a ends 6% shorter than in the measured structure from which it began. The calculation leaves out thermal and zero-point expansion."]}, "run_times": {"this_property": ["HSE06 single point with band energies (68 atoms, 18 k-points, bands at 7 k-points): 51 s on 16 vCPUs (AMD EPYC).", "r²SCAN single point (68 atoms, 24 k-points): 22 s on 4 vCPUs (AMD EPYC 9R45).", "r²SCAN single point (68 atoms, 105 k-points): 18 s on 16 vCPUs (AMD EPYC).", "r²SCAN single point with band energies, 2 runs (68 atoms, 24 k-points): 17 s (bands at 43 k-points) and 18 s (bands at 19 k-points) on 16 vCPUs (AMD EPYC).", "r²SCAN single point with band energies (68 atoms, 24 k-points, bands at 11 k-points): 40 s on 4 vCPUs (AMD EPYC).", "r²SCAN+SOC single point with band energies (68 atoms, 24 k-points, with a search for the band edges over many further k-points): 3.2 min on 16 vCPUs (Intel Xeon).", "Together these used 83 vCPU-minutes.", "Of these, the runs added for a study of the band edges with spin–orbit coupling (methods run: r²SCAN, r²SCAN+SOC) used 69 vCPU-minutes.", "A calculation may also rest on runs that weren't added for it."]}}